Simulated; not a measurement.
{"formula": "FeAl2O4", "space_group": "Fd-3m", "property": "relaxed structure and ground state", "method": {"name": "r²SCANh", "program": "dft", "in_general": "The crystal is relaxed with density functional theory in a plane-wave PAW code, using r²SCANh, a hybrid of r²SCAN with a tenth of exact exchange, with spin. DFT starts from a learned potential's guess (PET-MAD or PET-OMat) where that lies near the starting structure, and from the starting structure too where the guess goes far. A few collinear magnetic orders are tried wherever a moment survives, and the relaxation keeps the starting symmetry unless such an order lowers it. All this is at 0 K, for perfectly ordered crystals, without zero-point energy, spin–orbit coupling, a Hubbard U or long-range dispersion forces. Here r²SCAN relaxes each crystal first and searches its magnetic orders. r²SCANh then relaxes it again on a coarser k-mesh, and its energy is corrected to the usual mesh by the change that r²SCAN shows between the two. That leaves an error of about 2 meV per atom in an insulator, and up to 20 in a metal. Where both functionals give a crystal no moments and a gap of over 0.15 eV, and r²SCAN shows that the coarser mesh displaces its structure, that is corrected in the same way."}, "structure": {"origin_choice": 2, "cell": {"a": 8.12}, "sites": [["Fe", "8a", 0.125, 0.125, 0.125], ["Al", "16d", 0.5, 0.5, 0.5], ["O", "32e", 0.2653, 0.2653, 0.2653]], "relaxed_in": "r²SCANh", "starting_structure": "a calculated one from the Materials Project", "before_relaxation": {"space_group": "Fd-3m", "origin_choice": 2, "cell": {"a": 8.127}, "sites": [["Fe", "8a", 0.125, 0.125, 0.125], ["Al", "16d", 0.5, 0.5, 0.5], ["O", "32e", 0.2652, 0.2652, 0.2652]]}}, "values": {"volume_Å3_per_atom": 9.56, "density_g_per_cm3": 4.31, "formation_energy_eV_per_atom": -2.825, "band_gap_eV": 2.47, "least_direct_gap_eV": 2.51, "magnetic_order": "antiferromagnetic", "net_spin_moment_μB_per_formula_unit": 0.0, "largest_atomic_spin_moment_μB": 3.29}, "notes_on_the_results": {"notes": ["Relaxed FeAl₂O₄: space group Fd-3m, 14 atoms in the primitive cell, 9.56 Å³ per atom, 4.31 g/cm³", "Neighbours: Fe has 4 O at 1.97 Å [FeO₄ tetrahedron]. Al has 6 O at 1.91 Å [AlO₆ octahedron, angles 82 to 98°]. O has 3 Al at 1.91 Å and 1 Fe at 1.97 Å. The shortest Al–Al distance is 2.87 Å, Fe–Al 3.37 Å and Fe–Fe 3.52 Å.", "Formation energy: −2.825 eV per atom, from ferromagnetic bcc Fe (space group Im-3m), fcc Al (space group Fm-3m) and O₂ molecules.", "Magnetism: antiferromagnetic, with no net moment. Spins are opposed in all of the Fe–Fe pairs at 3.52 Å. The spins form alternating (100) layers, 2.0 Å apart. The moments within atomic spheres, whose radii are about 0.4 of each atom's shortest bond and so grow with it, are Fe ±3.29, O ±0.05 μB. r²SCAN searched the magnetic orders from 20 collinear starts, and its best with opposed spins was then relaxed in r²SCANh, as were parallel spins. In r²SCANh it lies 19.4 meV per Fe below them. In r²SCAN itself, the best order with opposed spins lies 25 meV per Fe below parallel spins.", "This order strains the crystal by up to 1.7% and shifts atoms by up to 0.03 Å, which is averaged out in the structure above.", "r²SCAN had relaxed the crystal to 9.61 Å³ per atom.", "Band gap (r²SCANh): 2.47 eV, indirect, from X to Γ. The least direct gap is 2.51 eV, at X. On this structure r²SCAN's gap is 0.75 eV, and its least direct gap is 0.77 eV."]}, "run_times": {"this_calculation": ["r²SCAN single point, 29 runs: from 3 s (14 atoms, 5×5×5 k-mesh, light settings) to 45 s (14 atoms, 7×7×7 k-mesh, spin-polarised) on 4 vCPUs, summing to 8.1 min.", "r²SCAN single point, 5 runs (28 atoms, spin-polarised): from 5 s (64 k-points, light settings) to 1.7 min (350 k-points) on 16 vCPUs, summing to 2.4 min.", "r²SCAN relaxation, 5 runs (spin-polarised): from 25 s (14 atoms, 7×7×7 k-mesh, 5 steps) to 90 s (14 atoms, 5×5×5 k-mesh, 10 steps) on 16 vCPUs, summing to 4.8 min.", "r²SCANh single point, 5 runs (14 atoms, spin-polarised): from 23 s (75 k-points) to 92 s (4×4×4 k-mesh) on 16 vCPUs, summing to 4.2 min.", "PBEsol+U single point, 4 runs (14 atoms, 16 k-points, spin-polarised): 5 to 10 s each on 4 vCPUs, summing to 29 s.", "PBEsol+U search for the lowest filling of the orbitals, 2 runs (14 atoms, 16 k-points, spin-polarised, light settings): 9 to 15 s each on 4 vCPUs (Intel Xeon).", "r²SCANh relaxation, 2 runs (14 atoms, 4×4×4 k-mesh, spin-polarised, 4 steps): 3.3 to 5.8 min each on 16 vCPUs (Intel Xeon).", "r²SCAN single point with band energies (14 atoms, 7×7×7 k-mesh, bands at 91 k-points, spin-polarised): 15 s on 16 vCPUs (AMD EPYC).", "r²SCAN single point with band energies (14 atoms, 7×7×7 k-mesh, bands at 6 k-points, spin-polarised): 52 s on 4 vCPUs (Intel Xeon).", "r²SCANh single point with band energies (14 atoms, 75 k-points, bands at 1 k-point, spin-polarised): 52 s on 16 vCPUs (AMD EPYC).", "Together these used 6.4 vCPU-hours."]}}